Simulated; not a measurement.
{"formula": "SrGa2O4", "space_group": "P2_1/c", "property": "Seebeck coefficient against doping and temperature", "of": {"carriers": "holes"}, "method": {"name": "Boltzmann equation at a constant relaxation time, on r²SCAN's bands with spin–orbit coupling", "program": "The DFT code and BoltzTraP2 26.3.1", "known_error": "In our only tests with gaps over 1 eV in r²SCAN, on three oxides and TiCoSb, whose gaps reach 2.2 eV, it fell short of all 14 measured coefficients, typically by a third. Our checks add no k-points between the lines that a note describes, so a value can occasionally be off by several times what they show, above all where many bands cross near an edge, as in a supercell."}, "notes": ["Each mass is that of one parabolic band with as many holes and the same conductivity or Seebeck coefficient.", "The values without an axis are for grains of all orientations side by side. In so low a symmetry the axes are the conductivity's principal ones, which are found anew at each doping and temperature.", "While one sign of carrier conducts, the coefficient depends on how the relaxation time changes with energy, and not on its length. The second set of values has scattering in proportion to the density of states, which in doped crystals missed measurements by more, nearly always falling short, and sometimes had the wrong sign.", "The highest power factor is sought among the dopings of 10¹⁷ to 10²¹ per cm³ that give the coefficient the carriers' own sign, and leave the Fermi level within 0.5 eV of the gap.", "Doping only moves the Fermi level in the static crystal's bands, which is crude at 10²¹ per cm³. Phonon drag and polarons are left out, and whether the crystal can be so doped or so heated isn't calculated.", "The remaining notes are on the crystal's structure and ground state.", "The gap in r²SCAN is typically 20 to 30% too narrow, by our tests."], "caution": "Some of these results are doubtful; see the notes after them.", "values": {"net_doping_per_cm3": [1e+18, 1e+19, 1e+20, 1e+21], "seebeck_coefficient_microvolt_per_K": {"300 K": [743, 545, 345, 131], "600 K": [744, 545, 345, 132], "900 K": [770, 571, 372, 170]}, "seebeck_coefficient_with_scattering_by_density_of_states_microvolt_per_K": {"300 K": [759, 560, 361, 150], "600 K": [756, 557, 357, 145], "900 K": [784, 586, 387, 186]}, "seebeck_coefficient_by_axis_microvolt_per_K": {"best conducting": {"300 K": [749, 551, 351, 136], "600 K": [746, 547, 347, 133], "900 K": [768, 570, 370, 167]}, "second": {"300 K": [732, 534, 334, 120], "600 K": [737, 538, 339, 125], "900 K": [758, 560, 360, 156]}, "third": {"300 K": [751, 552, 353, 140], "600 K": [752, 554, 354, 142], "900 K": [801, 602, 404, 211]}}, "conductivity_over_relaxation_time_1e18_per_ohm_m_s": {"300 K": [0.00046, 0.0046, 0.046, 0.39], "600 K": [0.00026, 0.0026, 0.025, 0.21], "900 K": [0.00018, 0.0018, 0.018, 0.16]}, "conductivity_over_relaxation_time_by_axis_1e18_per_ohm_m_s": {"best conducting": {"300 K": [0.00071, 0.0071, 0.07, 0.61], "600 K": [0.0004, 0.004, 0.04, 0.34], "900 K": [0.00029, 0.0029, 0.029, 0.25]}, "second": {"300 K": [0.0005, 0.005, 0.049, 0.4], "600 K": [0.00026, 0.0026, 0.025, 0.21], "900 K": [0.00018, 0.0018, 0.017, 0.15]}, "third": {"300 K": [0.00019, 0.0019, 0.019, 0.16], "600 K": [0.00011, 0.0011, 0.011, 0.093], "900 K": [8.6e-05, 0.00086, 0.0085, 0.076]}}, "fermi_level_below_the_valence_band_top_eV": {"300 K": [-0.2, -0.14, -0.08, -0.02], "600 K": [-0.42, -0.3, -0.18, -0.05], "900 K": [-0.64, -0.46, -0.28, -0.09]}, "conductivity_mass_in_electron_masses": {"300 K": [61, 61, 62, 72], "600 K": [110, 110, 110, 130], "900 K": [150, 150, 160, 180]}, "seebeck_mass_in_electron_masses": {"300 K": [6.9, 6.9, 6.8, 5.1], "600 K": [3.5, 3.5, 3.4, 2.5], "900 K": [2.8, 2.8, 2.8, 2.5]}, "highest_power_factor_over_relaxation_time_1e10_W_per_m_K2_s": {"300 K": 0.85, "600 K": 0.47, "900 K": 0.47}, "doping_at_that_power_factor_per_cm3": {"300 K": 5e+20, "600 K": 5e+20, "900 K": 7e+20}, "seebeck_coefficient_at_that_power_factor_microvolt_per_K": {"300 K": 207, "600 K": 207, "900 K": 201}, "gap_of_these_bands_eV": 3.42}, "structure": {"cell": {"a": 8.119, "b": 10.752, "c": 12.002, "beta": 131.05}, "sites": [["Sr", "4e", 0.2035, 0.1532, 0.1994], ["Sr", "4e", 0.2208, 0.6089, 0.2256], ["Ga", "4e", 0.1683, 0.1144, 0.905], ["Ga", "4e", 0.2585, 0.6142, 0.9296], ["Ga", "4e", 0.3486, 0.1371, 0.5677], ["Ga", "4e", 0.4025, 0.6348, 0.593], ["O", "4e", 0.0829, 0.5353, 0.7498], ["O", "4e", 0.1056, 0.2413, 0.4542], ["O", "4e", 0.1852, 0.7164, 0.4163], ["O", "4e", 0.2449, 0.5197, 0.0524], ["O", "4e", 0.3165, 0.0266, 0.0794], ["O", "4e", 0.3144, 0.1165, 0.8355], ["O", "4e", 0.4524, 0.135, 0.472], ["O", "4e", 0.4637, 0.7176, 0.7516]], "relaxed_in": "r²SCAN", "starting_structure": "a calculated one from the Materials Project"}, "ground_state": {"method": "r²SCAN", "program": "dft", "energy_above_hull_meV_per_atom": 0, "magnetic_order": "none"}, "notes_on_the_results": {"notes": ["The holes are so heavy that they may hop rather than move in bands, which the calculation assumes.", "The bands have a gap of 3.42 eV, against a gap of 3.42 eV without spin–orbit coupling.", "Within 0.3 eV of their top, the valence bands have maxima at Γ (one valley) and at the zone-boundary point k = (0.5, 0.5, 0) (one valley, 0.01 eV lower). Here k is in the reciprocal axes of the conventional cell. Valleys with a barrier of under 15 meV between them count as one. Where two bands cross, the interpolation can make the crossing look like a valley.", "The sums count the calculated bands' states within 1.2 eV of the band edges, with BoltzTraP2's limit on the Fermi function's argument (fd._FD_XMAX) set to 60. For the second set, our script finds the mean squared velocity at each energy in bins of 0.005 meV, on up to eight randomly shifted k-meshes.", "BoltzTraP2 interpolated the bands from 296 k-points that symmetry leaves distinct, and misses further points near the edges by about 1 meV. The crystal's lattice planes lie up to 10.8 Å apart, so each k-point near a band edge was put on a line of 12 across the zone, at right angles to those planes. As a check, the sums were repeated with lines of half as many, and with a Fourier series that is smoother from one line to the next, each time with other random shifts. That changes the given tables of Seebeck coefficients and conductivities by 2% or less, with a coefficient's size taken as at least 86 μV/K and at most 500."]}, "run_times": {"this_property": ["r²SCAN+SOC single point with band energies, 3 runs (56 atoms, 16 k-points): from 2.5 min (bands at 20 k-points) to 4.7 min (bands at 82 k-points) on 16 vCPUs, summing to 11 min.", "r²SCAN+SOC single point with band energies, 3 runs (56 atoms, 16 k-points): from 3.6 min (bands at 64 k-points) to 10 min (bands at 63 k-points) on 16 vCPUs (Intel Xeon), summing to 24 min.", "BoltzTraP2, band interpolation and Boltzmann transport, 3 runs (56 atoms, 35 bands): from 16 s (227 irreducible k-points) to 20 s (296 irreducible k-points) on 4 vCPUs (AMD EPYC), summing to 52 s.", "BoltzTraP2, band interpolation and search for valleys (56 atoms, 35 bands, 112 irreducible k-points): 2 s on 4 vCPUs (Intel Xeon).", "Together these used 9.6 vCPU-hours."]}}